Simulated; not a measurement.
{"formula": "C18H20Br2N4O6", "space_group": "P-1", "property": "spin–orbit splittings at the band edges", "method": {"name": "r²SCAN with spin–orbit coupling", "program": "dft", "known_error": "In our tests on 11 semiconductors with no atom heavier than tellurium, r²SCAN's split-off energies were typically 5% under the measured ones (in Carrier and Wei, arXiv:cond-mat/0403409), while its gaps are usually too narrow, and its spin splittings have had only one test against measurement (Sakano et al., arXiv:1205.3005)."}, "notes": ["The bands, and so the gap, were made self-consistent with spin–orbit coupling, with no atom moved.", "The crystal has an inversion, which with time reversal keeps every level twofold, so no band's spins are split.", "Coordinates of k are in the reciprocal axes of the conventional cell.", "The remaining notes are on the crystal's structure and ground state.", "In a crystal of molecules, the gap in r²SCAN+rVV10 was typically 35 to 45% narrower than by G₀W₀ in our tests."], "values": {"r²SCAN_gap_without_the_coupling_eV": 3.39, "r²SCAN_gap_with_the_coupling_eV": 3.39, "valence_top_at": "zone-boundary point k = (0.5, 0, 0)", "conduction_bottom_at": "zone-boundary point k = (0.5, −0.5, 0)", "valence_spin_splitting_meV": 0, "valence_spin_splitting_coefficient_α_eV_Å": 0, "conduction_spin_splitting_meV": 0, "conduction_spin_splitting_coefficient_α_eV_Å": 0}, "structure": {"cell": {"a": 4.923, "b": 9.835, "c": 11.162, "alpha": 113.63, "beta": 91.54, "gamma": 92.56}, "sites": [["C", "2i", 0.0281, 0.1281, 0.1937], ["C", "2i", 0.0457, 0.3114, 0.0924], ["C", "2i", 0.0539, 0.569, 0.4923], ["C", "2i", 0.0725, 0.9866, 0.3153], ["C", "2i", 0.1613, 0.0996, 0.7454], ["C", "2i", 0.2087, 0.9554, 0.8722], ["C", "2i", 0.229, 0.4372, 0.0917], ["C", "2i", 0.3011, 0.6426, 0.5795], ["C", "2i", 0.3037, 0.0713, 0.8412], ["H", "2i", 0.0998, 0.3488, 0.4868], ["H", "2i", 0.1073, 0.5445, 0.3916], ["H", "2i", 0.1439, 0.5426, 0.1516], ["H", "2i", 0.1898, 0.9668, 0.39], ["H", "2i", 0.2329, 0.4315, -0.0077], ["H", "2i", 0.3197, 0.2954, 0.2275], ["H", "2i", 0.3122, 0.927, 0.9446], ["H", "2i", 0.4355, 0.436, 0.1285], ["H", "2i", 0.4858, 0.1388, 0.891], ["H", "2i", 0.4415, 0.1875, 0.3707], ["O", "2i", 0.1712, 0.7286, 0.9713], ["O", "2i", 0.3902, 0.7648, 0.5681], ["O", "2i", 0.4078, 0.5946, 0.6541], ["N", "2i", 0.1446, 0.2462, 0.1719], ["N", "2i", 0.1648, 0.0977, 0.2849], ["Br", "2i", 0.2865, 0.2526, 0.6953]], "relaxed_in": "r²SCAN+rVV10", "starting_structure": "a measured one from the Crystallography Open Database"}, "ground_state": {"method": "r²SCAN+rVV10", "program": "dft", "energy_above_hull_meV_per_atom": 223, "magnetic_order": "none"}, "notes_on_the_results": {"notes": ["Without the coupling, neither edge is a threefold level that lies clear of the other bands, so no split-off energy is given.", "The remaining notes are on the crystal's structure and ground state.", "Its volume ends 6% smaller than in the measured structure from which it began. The calculation leaves out thermal and zero-point expansion."]}, "run_times": {"this_property": ["r²SCAN single point, 2 runs (50 atoms): 6 s (20 k-points) and 10 s (84 k-points) on 16 vCPUs (AMD EPYC).", "r²SCAN single point with band energies, 3 runs (50 atoms, 20 k-points): from 14 s (bands at 82 k-points) to 44 s (bands at 67 k-points) on 16 vCPUs, summing to 76 s.", "r²SCAN+SOC single point with band energies (50 atoms, 20 k-points, with a search for the band edges over many further k-points): 28 s on 16 vCPUs (AMD EPYC).", "Together these used 32 vCPU-minutes."]}}